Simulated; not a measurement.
{"what": "The least recoil energy that knocks AlCl(OH₂) off a surface, as in sputtering and in the ion step of plasma atomic layer etching", "surface": "a rearranged form of amorphous Al₂O₃ with OH, then modified (added HCl: 4 in the cell, or 3.6 per nm²)", "kick": "It's given to the group AlCl(OH₂), led by its Al, along the outward normal. All its atoms get the same velocity, whereas a real collision usually hits one. Of a recoil of the Al alone, only 34% would be the motion of the group as a whole, so its threshold could be quite different.", "series": "Other records change the material, its ending, the modifier, its coverage, the kicked atoms or the angle.", "method": "Born–Oppenheimer molecular dynamics in plane-wave PAW DFT, with r²SCAN in VASP, a cutoff of 400 eV and no dipole correction. It has Γ alone, Gaussian smearing of 0.08 eV, whose free energy it follows, and the PAW files Al, Cl, H and O.", "search": "The kicked atoms are given one common velocity, and the rest start still, at 0 K. Velocity Verlet moves them on VASP's forces, with no thermostat and a time step that keeps each move under about 0.1 Å. As bonds stretch, the electrons are solved again from spin-polarised starts, and a lower state is taken. A trial near the threshold then goes back to about where that state became the lower. The energy that it still gains is added to the outward motion of the kicked atoms and their ligands. A trial ends once the leading atom has turned back, or has come clear, with whatever it carries, by 2.5 Å more than the covalent radii's sum and at least 4 Å, or by 0.8 Å less once it's over the whole slab and pulled by under 0.2 eV/Å. One that does neither in 1.6 ps or 700 steps, or that nears the slab's next image, counts as not leaving. One that is clear counts as leaving if it has energy to spare. That is its kinetic energy along the normal, less the binding that remains and the numerical drift of the total energy, of which a hot molecule, or one with atoms that weren't kicked, is charged only its rise's share. The binding comes from the slab and the fragment calculated apart, each neutral and as it stands. Kicks are tried until one that takes it off and one that doesn't lie within 6%. That assumes that a stronger kick never does less, which can fail where the atom runs into others or can take them with it. Where that seemed likely, a weaker kick was tried too.", "limits": "This is one site and one direction, and counts only the first flight. What leaves is taken to be neutral, and the electrons stay in their lowest state that was found. Their total spin is free to change, which a real flight may be too quick for, and would then cost more. There are no vibrations, which would spread the threshold, and no spin–orbit coupling, which would lower it for a heavy open-shell atom. It isn't the ion energy at which sputtering begins, since an ion passes on only part of its energy, and that has to be turned outwards.", "check_against_measurements": "Three thresholds in r²SCAN were checked against electron-beam damage. A threshold's largest part is the energy to free an atom, which was checked by 24 elements' cohesive energies, without zero-point or spin–orbit terms. In r²SCAN those are a mean of 0.36 eV (6%) off, and the differences between elements 0.51 eV (25%), of which 94% have the right sign. The three thresholds meet the marks that were set beforehand, and those differences miss theirs, of 20%. Neither check has a surface of this sort, so it's unchecked.", "slab": "Al₃₆Cl₄H₁₈O₆₁, over 111 Å². The slab was cut from a glass that the learned potential PET-MAD-S 1.6 quenched from the melt, and that r²SCAN+rVV10 relaxed to zero stress. Its lower part is held, and carries three split water molecules. That potential placed the water, and annealed the slab, and r²SCAN+rVV10 then chose among several forms. This is one patch of 1.1 nm² of one glass, whose sites differ from each other and from other patches'. All that, and any count in its name, describes the surface as it was first made. A further search with nothing added, on learned potentials and then in DFT, found a rearranged form, which is the start here. Its energy against the first, in eV a cell, is -0.96 in r²SCAN+rVV10, -0.97 in RPBE and -1.06 in rev-vdW-DF2. Back bonds broken: 7 Al–O. New ones: 8 Al–O. It has 2 fewer OH and 1 more H₂O. Some H has gone into the slab, down to 3.7 Å under its top cation. A real surface needn't have this form. The modified layer is the lowest, in r²SCAN+rVV10 in our DFT code, of those that learned potentials proposed after 6,779 trial structures. A plasma leaves a layer that is less ordered, and often thicker. Its lattice is r²SCAN+rVV10's, from our DFT code. Its free atoms were relaxed in r²SCAN in VASP, to a largest force of 0.02 eV/Å.", "threshold_in_r²SCAN": {"eV": 10.2, "between_eV": [9.981, 10.38], "found": "as the middle of those two kicks, to within 2.0%", "the_Al_leaves_just_above_it_as": "AlCl(OH)₂"}, "the_kicked_atoms": {"about": "In r²SCAN, before the kick. Bonds are judged by distance, up to 1.25 times the covalent radii's sum, but none is counted between a compound's cations, and only one for an H on a non-metal. Bader's charges scatter by about 0.1 e between like atoms.", "kicked_mass_Da": 80.4, "depth_of_the_Al_under_the_highest_atom_Å": 1.47, "bonds_to_the_rest_Å": {"Al–O": [1.81, 1.85, 1.88]}, "bonds_within_the_group_Å": {"Al–O": [2.0], "Al–Cl": [2.17], "O–H": [0.97, 1.02]}, "Bader_charges_e": {"the_kicked_Al": 2.48, "the_whole_group": 1.62, "mean_of_the_atoms_that_hold_it": {"O": -1.61}}, "the_slab's_gap_on_these_k_points_eV": 4.69}, "frozen_removal_energy": {"about": "The energy to take the kicked atoms far away with every atom frozen, theirs and the slab's, as single points on the r²SCAN structure. The slab and the free atoms are each neutral, and each the lowest that a few starting spins led to. The other methods start from r²SCAN's electronic states, and only rVV10 has long-range dispersion. Nothing relaxes, so it's more than a desorption energy.", "eV": {"r²SCAN": 12.11, "r²SCAN+rVV10": 12.46, "PBEsol": 11.52, "RPBE": 10.0, "HSE06": 12.06}, "the_methods": "agree that it costs energy", "spread_eV": 2.46, "spread_%_of_r²SCAN's": 20.3, "moments_in_r²SCAN_μB": {"free AlCl(OH₂)": 0, "the slab that is left": 2.0}}, "trials_in_r²SCAN": [{"kick_eV": 8.874, "outcome": "the Al turned back", "after_fs": 144, "steps_calculated": 96, "highest_rise_of_the_group's_centre_Å": 2.66, "drift_of_the_total_energy_%_of_the_kick": 2.5}, {"kick_eV": 9.598, "outcome": "the Al turned back", "after_fs": 211, "steps_calculated": 144, "highest_rise_of_the_group's_centre_Å": 3.02, "drift_of_the_total_energy_%_of_the_kick": 4.0}, {"kick_eV": 9.981, "outcome": "the Al turned back", "after_fs": 246, "steps_calculated": 172, "highest_rise_of_the_group's_centre_Å": 3.53, "drift_of_the_total_energy_%_of_the_kick": 4.7}, {"kick_eV": 10.38, "outcome": "AlCl(OH)₂ leaves", "kicked_atoms_that_the_Al_left_behind": ["H"], "after_fs": 310, "steps_calculated": 246, "highest_rise_of_the_group's_centre_Å": 4.91, "binding_that_remains_eV": 0.13, "spare_eV": 0.15, "drift_of_the_total_energy_%_of_the_kick": 7.3}, {"kick_eV": 11.46, "outcome": "AlCl(OH)₂(ClH) leaves, and is so stretched that it may come apart", "kicked_atoms_that_the_Al_left_behind": ["H"], "after_fs": 250, "steps_calculated": 207, "highest_rise_of_the_group's_centre_Å": 5.95, "binding_that_remains_eV": 0.08, "spare_eV": 1.25, "drift_of_the_total_energy_%_of_the_kick": 5.5}, {"kick_eV": 14.79, "outcome": "AlCl(OH)₂(ClH) leaves", "after_fs": 190, "steps_calculated": 147, "highest_rise_of_the_group's_centre_Å": 6.17, "kinetic_energy_along_the_normal_eV": 3.34, "binding_that_remains_eV": 0.09, "spare_eV": 3.08, "drift_of_the_total_energy_%_of_the_kick": 2.5}, {"kick_eV": 17.26, "outcome": "AlCl₂(OH)(OH₂) leaves", "after_fs": 210, "steps_calculated": 153, "highest_rise_of_the_group's_centre_Å": 7.57, "kinetic_energy_along_the_normal_eV": 3.95, "binding_that_remains_eV": 0.15, "spare_eV": 3.61, "drift_of_the_total_energy_%_of_the_kick": 2.0}], "the_slowest_flight_that_left": {"about": "In r²SCAN, after the kick of 10.38 eV. The rise, the kinetic energy and the pull are along the normal, for the centre of mass of the kicked atoms with any ligands that hung on them, less any that have broken away. Their moment is that within the PAW spheres, which hold only part of it.", "columns": ["fs", "rise_Å", "kinetic_energy_eV", "the_cell's_potential_energy_eV", "pull_back_eV_per_Å", "moment_μB"], "rows": [[10.3, 0.5, 9.25, 1.05, 3.7, 0.0], [22.3, 1.03, 6.97, 2.73, 4.66, 0.0], [35.8, 4.71, 4.08, 4.12, 0.0], [52.3, 2.03, 3.14, 5.37, 2.15, 0.0], [71.8, 2.51, 1.91, 6.36, 2.96, 0.0], [100.3, 3.01, 0.91, 7.29, 0.79, 0.0], [141.47, 3.5, 0.55, 6.26, 0.53, 0.0], [189.79, 4.0, 0.52, 6.82, 0.88, 0.0], [247.18, 4.5, 0.2, 6.72, 3.37, 0.0]], "hardest_pull_eV_per_Å": 4.66, "at_a_rise_of_Å": 1.03, "as_AlCl(OH)₂_comes_clear": {"angle_from_the_normal_deg": 54, "kinetic_energy_of_its_sideways_motion_eV": 0.85, "kinetic_energy_of_its_rotation_and_vibration_eV": 1.5, "kinetic_energy_of_the_slab_eV": 2.4, "largest_move_of_an_atom_of_the_slab_Å": 3.07}}, "tests_of_the_method": {"The frozen removal energy in r²SCAN on a shifted 2×2 mesh": {"eV": 12.13, "difference_eV": 0.02, "difference_%": 0.2}, "The frozen removal energy in r²SCAN with harder or semicore PAW files at 600 eV": {"eV": 12.04, "difference_eV": -0.07, "difference_%": -0.6}}, "structure": {"about": "In Å, with atoms counted from 0.", "cell": [[10.363, 0.0, 0.0], [-0.074, 10.699, 0.0], [0.0, 0.0, 25.7]], "symbols": ["Al", "Al", "O", "O", "O", "Al", "O", "Al", "O", "O", "O", "Al", "O", "O", "O", "Al", "O", "Al", "Al", "Al", "Al", "O", "O", "O", "O", "Al", "O", "O", "O", "Al", "O", "Al", "O", "Al", "Al", "O", "O", "O", "O", "Al", "O", "O", "Al", "O", "H", "H", "O", "H", "H", "O", "H", "H", "Al", "Al", "O", "O", "O", "O", "O", "Al", "O", "Al", "Al", "O", "O", "Al", "O", "Al", "Al", "Al", "O", "Al", "O", "O", "Al", "O", "O", "Al", "Al", "O", "Al", "O", "Al", "Al", "Al", "Al", "Al", "O", "O", "O", "O", "O", "O", "O", "O", "O", "O", "O", "O", "H", "O", "O", "O", "O", "H", "Cl", "H", "H", "Cl", "Cl", "H", "H", "H", "H", "H", "H", "H", "Cl", "H"], "positions": [[1.776, 5.05, 4.104], [1.059, 2.227, 4.485], [7.309, 9.059, 3.923], [9.895, 2.857, 3.856], [2.843, 6.349, 4.106], [8.641, 10.293, 4.097], [2.407, 3.369, 4.13], [9.449, 4.684, 4.081], [7.394, 1.112, 4.008], [9.609, 8.793, 4.656], [0.419, 4.942, 5.326], [3.141, 7.388, 5.432], [5.21, 2.731, 4.013], [3.776, 9.044, 5.201], [1.708, 0.529, 4.281], [8.071, 7.672, 4.858], [9.387, 0.712, 5.424], [8.473, 2.212, 4.85], [3.864, 3.176, 5.336], [5.698, 9.097, 4.78], [2.936, 10.63, 5.5], [1.593, 7.613, 6.329], [4.031, 1.361, 5.509], [7.882, 4.029, 4.639], [8.667, 6.339, 3.703], [10.305, 8.272, 6.16], [9.011, 7.104, 6.36], [6.329, 7.542, 5.528], [4.096, 6.629, 6.674], [0.954, 4.024, 6.782], [0.801, 2.328, 6.245], [0.226, 0.58, 6.739], [2.728, 4.054, 6.619], [5.694, 1.061, 4.626], [6.879, 4.149, 6.114], [1.936, 10.629, 6.955], [9.971, 9.604, 7.252], [5.972, 10.427, 5.972], [5.134, 4.168, 6.174], [5.875, 6.843, 7.183], [7.274, 5.504, 7.122], [7.605, 2.534, 6.503], [4.009, 4.947, 7.604], [0.467, 5.129, 2.828], [0.559, 4.656, 2.0], [9.216, 6.821, 3.071], [5.081, 10.394, 3.52], [5.632, 10.403, 2.731], [5.85, 3.325, 3.611], [9.748, 10.666, 2.761], [9.607, 0.713, 2.198], [1.074, 0.032, 3.696], [8.957, 5.978, 7.768], [1.748, 7.192, 8.049], [10.004, 4.476, 7.875], [5.279, 5.79, 8.621], [2.526, 5.71, 8.592], [9.765, 1.325, 8.244], [0.054, 7.066, 8.529], [6.008, 10.048, 7.683], [4.164, 3.382, 8.658], [10.142, 4.259, 9.685], [2.738, 10.31, 8.497], [8.609, 5.597, 9.619], [2.406, 8.598, 8.914], [9.107, 9.964, 8.77], [6.207, 8.345, 8.256], [7.969, 1.807, 8.078], [6.073, 2.825, 10.609], [0.536, 1.622, 9.799], [4.534, 10.49, 8.618], [4.933, 6.003, 11.342], [2.174, 11.731, 9.331], [6.826, 2.658, 9.055], [3.091, 2.558, 9.862], [3.256, 4.054, 11.11], [8.583, 8.514, 9.728], [6.835, 8.455, 9.989], [2.605, 8.318, 10.69], [7.589, 0.043, 8.304], [8.764, 2.557, 12.084], [-0.764, 2.745, 10.506], [2.246, 5.302, 10.29], [4.772, 0.015, 10.464], [7.079, 10.914, 12.271], [9.862, 7.093, 10.288], [7.58, 5.626, 11.115], [1.486, 12.265, 11.625], [10.93, 5.554, 10.647], [3.313, 6.693, 10.92], [3.491, -0.94, 11.098], [7.07, 1.994, 11.772], [8.302, 4.364, 12.231], [8.831, 6.836, 11.809], [1.432, 3.335, 9.494], [8.873, 0.738, 12.471], [4.588, 1.77, 10.636], [6.027, 4.594, 10.936], [6.345, 7.046, 10.927], [5.043, 2.969, 8.503], [10.179, 10.603, 10.087], [0.85, 8.189, 11.106], [6.323, 10.021, 10.806], [7.689, 9.166, 13.041], [5.954, 5.189, 8.971], [0.143, 9.318, 13.736], [8.622, 9.198, 13.466], [9.578, 0.247, 12.947], [5.45, 10.93, 13.697], [10.34, 2.961, 13.686], [8.489, 7.613, 12.275], [1.953, 11.434, 11.837], [10.439, 9.992, 10.793], [1.082, 12.654, 12.452], [3.234, 3.919, 12.07], [8.988, 4.794, 12.766], [0.619, 8.399, 12.065], [4.819, 5.884, 13.482], [7.036, 8.867, 13.697]], "held_atoms": [0, 1, 2, 3, 4, 5, 6, 7, 8, 9, 10, 11, 12, 13, 14, 15, 16, 17, 18, 19, 20, 21, 22, 23, 24, 25, 26, 27, 28, 29, 30, 31, 32, 33, 34, 35, 36, 37, 38, 39, 40, 41, 42, 43, 44, 45, 46, 47, 48, 49, 50, 51], "kicked_atoms": [84, 103, 106, 118, 108], "direction_of_the_kick": [0, 0, 1], "moves_of_over_0.2_Å_by_the_end_of_the_trial_at_10.38_eV": {"Al 62": [0.1, 0.19, -0.08], "O 64": [0.11, 0.19, 0.01], "Al 71": [0.07, -0.04, -0.21], "O 72": [0.08, 0.17, -0.15], "O 75": [0.19, 0.32, -0.08], "Al 78": [0.13, 0.24, 0.01], "Al 82": [0.07, 0.29, 0.06], "Al 84": [2.04, 1.82, 5.54], "O 87": [0.18, 0.09, -0.15], "O 89": [0.13, 0.28, -0.05], "O 90": [-0.17, 0.38, 0.05], "O 91": [0.04, 0.18, 0.21], "O 92": [0.4, 0.12, -0.26], "O 94": [-0.03, 0.0, 0.22], "O 95": [-1.21, 0.65, 5.13], "O 97": [0.19, 0.03, -0.12], "O 102": [-0.28, -0.27, -0.12], "O 103": [2.61, 2.67, 5.45], "Cl 105": [-0.98, -0.61, 1.17], "H 106": [1.84, -0.54, 2.4], "H 107": [-2.57, 1.33, 3.96], "Cl 108": [4.11, 3.89, 4.18], "Cl 109": [-0.24, -0.66, -0.03], "H 111": [0.22, 0.05, -0.28], "H 112": [0.19, -0.06, -0.08], "H 114": [0.29, 0.39, -0.06], "H 115": [0.42, 0.17, -0.33], "H 116": [0.15, -0.25, 0.03], "Cl 117": [-0.11, -0.25, -0.15], "H 118": [3.9, 3.45, 5.33]}}, "run_times": ["r²SCAN relaxation in VASP (119 atoms): 494 s on 32 vCPUs (AMD EPYC).", "single point in VASP (r²SCAN), 10 runs (111 to 119 atoms): 106 to 883 s each on 32 vCPUs (AMD EPYC, Intel Xeon).", "single points of a free atom or molecule in VASP, in several spin states (r²SCAN), 6 runs (5 to 8 atoms): 57 to 501 s each on 16 vCPUs (AMD EPYC, Intel Xeon).", "a leg of a r²SCAN trajectory in VASP, 13 runs (119 atoms): 222 to 4,671 s each on 32 vCPUs (AMD EPYC, Intel Xeon).", "single points in VASP (r²SCAN, r²SCAN+rVV10, PBEsol, RPBE), 2 runs (114 to 119 atoms): 134 to 462 s each on 32 vCPUs (AMD EPYC).", "single points of a free atom or molecule in VASP, in several spin states (r²SCAN, r²SCAN+rVV10, PBEsol, RPBE) (5 atoms): 58 s on 16 vCPUs (Intel Xeon).", "r²SCAN single point in VASP, with Bader's charges by critic2 (119 atoms): 85 s on 32 vCPUs (AMD EPYC).", "single points in VASP (r²SCAN, HSE06), 2 runs (114 to 119 atoms): 439 to 823 s each on 32 vCPUs (AMD EPYC).", "single points of a free atom or molecule in VASP, in several spin states (r²SCAN, HSE06) (5 atoms): 54 s on 16 vCPUs (Intel Xeon)."]}